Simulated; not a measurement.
{"formula": "RbNaCeO3", "space_group": "P2_1/m", "property": "relaxed structure and formation energy", "method": {"name": "r²SCAN", "program": "dft", "known_error": "On oxides and halides in our tests, it missed measured formation enthalpies by 0.07 eV per atom and volumes by 1% on average. Its competing phases and elements may have used any of our builds. Put on one zero, their energies agreed within 0.13 meV per atom in nine of ten, but about one magnetic run in fifty ended in another state."}, "notes": ["A learned potential took the relaxation's first steps, and DFT finished it. No distortion of lower symmetry was looked for, except any that an order of spins or orbitals brings, so the crystal may be unstable against one.", "The hull is built from a list of measured and predicted phases of these elements, in the same method. Most of those were relaxed by a learned potential and then loosely by DFT, which in a few left the potential's cell as it was.", "A label such as O1 counts that element's sites, in the structure's order.", "The formation energy is relative to bcc Rb, bcc Na, fcc Ce and O₂ molecules.", "Our list of phases has no other structure of this formula, so none was compared.", "The gap in r²SCAN is typically 20 to 30% too narrow, by our tests."], "values": {"formation_energy_eV_per_atom": -2.556, "energy_above_hull_meV_per_atom": 63, "cohesive_energy_eV_per_atom": 4.94, "band_gap_eV": 2.49, "gap_is_direct": false, "least_direct_gap_eV": 2.52, "density_g_per_cm3": 4.46, "volume_Å3_per_atom": 18.4, "magnetic_order": "none", "dimensions_of_bonding": 3, "is_polar": false, "nearest_neighbours_Å": {"Ce–O": 2.13, "Na–O": 2.31, "Rb–O": 2.74}, "neighbours": {"Rb": "6 O at 2.74 to 3.10 Å", "Na": "4 O (1 at 2.31, 1 at 2.35 and 2 at 2.36 Å) [NaO₄, with angles of 84, 101 and 173°]", "Ce": "6 O at 2.13 to 2.41 Å [CeO₆ octahedron, uneven bonds, angles 76 to 109°]", "O1": "1 Ce at 2.13 Å, 3 Na (1 at 2.35 and 2 at 2.36 Å) and 2 Rb at 2.86 Å", "O2": "2 Ce at 2.24 Å, 1 Na at 2.31 Å and 1 Rb at 2.74 Å", "O3": "3 Ce (1 at 2.35 and 2 at 2.41 Å) and 3 Rb (1 at 2.97 and 2 at 3.10 Å)"}, "shortest_distances_of_other_pairs_Å": {"Na–Na": 3.0, "Na–Ce": 3.27, "Rb–Rb": 3.64, "Ce–Ce": 3.64, "Rb–Na": 3.66, "Rb–Ce": 3.86}, "lowest_mixture_of_other_formulas": [{"formula": "Na2CeO3", "space_group": "C2/c", "share_of_atoms": 0.5, "formation_energy_eV_per_atom": -2.673, "structure_is_from": "the Materials Project"}, {"formula": "Rb2CeO3", "space_group": "C2/m", "share_of_atoms": 0.5, "formation_energy_eV_per_atom": -2.564, "structure_is_from": "the Materials Project"}], "energy_above_that_mixture_meV_per_atom": 63}, "structure": {"cell": {"a": 6.825, "b": 3.641, "c": 9.13, "beta": 103.34}, "sites": [["Rb", "2e", 0.1138, 0.25, 0.1762], ["Na", "2e", 0.821, 0.25, 0.4659], ["Ce", "2e", 0.385, 0.25, 0.8268], ["O", "2e", 0.0968, 0.25, 0.674], ["O", "2e", 0.5238, 0.25, 0.2833], ["O", "2e", 0.6811, 0.25, 0.0187]], "relaxed_in": "r²SCAN", "before_relaxation": {"source": "a calculated one from the Alexandria database", "space_group": "P2_1/m", "cell": {"a": 6.914, "b": 3.671, "c": 9.379, "beta": 104.77}, "sites": [["Rb", "2e", 0.1193, 0.25, 0.1804], ["Na", "2e", 0.8243, 0.25, 0.4601], ["Ce", "2e", 0.3821, 0.25, 0.8303], ["O", "2e", 0.0921, 0.25, 0.6757], ["O", "2e", 0.5297, 0.25, 0.2767], ["O", "2e", 0.6801, 0.25, 0.0186]]}}, "notes_on_the_results": {"notes": ["Through its 4 O, Na shares edges with 2 Na and 2 Ce, and corners with 2 Na (Na–O–Na 101°) and 1 Ce. Through its 6 O, Ce shares edges with 2 Na and 4 Ce, and a corner with 1 Na. That count leaves out Rb.", "No moments survive from a start with parallel spins.", "The band gap is indirect, from a point near k = (0, 0.13, 0.5) to the zone-boundary point k = (0.5, 0, 0). The least direct gap lies at a point near k = (0, 0.12, 0.5). Here k is in the reciprocal axes of the conventional cell."]}, "run_times": {"relaxation_and_ground_state": ["The learned potential PET-MAD, first guess at the structure, which DFT may not use (12 atoms): 20 s on 4 vCPUs (Intel Xeon).", "r²SCAN single point, 2 runs (12 atoms): 16 s (48 k-points, spin-polarised) and 22 s (168 k-points) on 4 vCPUs (Intel Xeon).", "r²SCAN relaxation (12 atoms, 48 k-points, 7 steps): 29 s on 4 vCPUs (Intel Xeon).", "r²SCAN single point with band energies (12 atoms, 48 k-points, bands at 98 k-points): 6 s on 16 vCPUs (AMD EPYC).", "r²SCAN single point with band energies (12 atoms, 48 k-points, bands at 30 k-points): 10 s on 4 vCPUs (Intel Xeon).", "Together these used 8.1 vCPU-minutes."]}}